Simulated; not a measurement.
{"series": "Adatoms on Pt(111) with a quarter monolayer of S", "what_changes": "the adatom", "about": "These values are gathered from the members' own records, and the series may have further members that aren't given here. A pair of members is compared in the methods that have both. The methods disagree on it if two put it in opposite orders, each by more than any stated margin, and it's otherwise too close to tell if one is within that margin. Signs are counted likewise. A percentage is null where the mean size is within the margin. Agreement between methods doesn't show that they're right.", "quantities": [{"quantity": "barrier for hopping, in the easiest direction, in eV", "methods_and_checks": ["Plane-wave PAW in the DFT code. Sites and paths were searched on a learned potential that was corrected to each member's first method, and were converged in every semilocal one, while any hybrid's values are single points. A barrier for hopping is the highest saddle on the lowest route that was found from the adatom's lowest site to a copy of it, less that site's energy. On flat faces, mostly of metals, r²SCAN+rVV10's barriers have a median error of 26% against 87 measurements, which misses our mark of 20%. No strained, capped, alloyed or partly covered metal was among them."], "members": [{"member": "Co", "note": "Its own record lists a doubt.", "r²SCAN+rVV10": 0.37, "PBEsol": 0.603, "RPBE": 0.429}, {"member": "Cu", "note": "Its own record lists a doubt.", "r²SCAN+rVV10": 0.31, "PBEsol": 0.326, "RPBE": 0.24}, {"member": "Mo", "note": "Its own record lists a doubt, and the adatom is only metastable on the surface.", "r²SCAN+rVV10": 0.584, "PBEsol": 0.608, "RPBE": 0.47}, {"member": "Ru", "note": "Its own record lists a doubt.", "PBEsol": 0.739, "RPBE": 0.451}, {"member": "W", "note": "Its own record lists a doubt.", "r²SCAN+rVV10": 0.9, "PBEsol": 0.826, "RPBE": 0.707}, {"member": "Pt", "note": "Its own record lists a doubt.", "r²SCAN+rVV10": 0.462, "PBEsol": 0.603, "RPBE": 0.358}], "agreement": {"margin": 0.02, "all methods": {"on_each_member's_sign": {"agree": 6, "disagree": 0}, "on_each_pair's_order": {"agree": 11, "disagree": 1, "too_close_to_tell": 3}}, "RPBE against PBEsol": {"on_each_member's_sign": {"agree": 6, "disagree": 0}, "on_each_pair's_order": {"agree": 11, "disagree": 0, "too_close_to_tell": 4}, "mean_difference": -0.175, "mean_absolute_difference_as_percent_of_the_mean_size": 28.3, "mean_absolute_difference_in_changes_between_members_as_percent_of_their_mean_size": 48.9}, "r²SCAN+rVV10 against PBEsol": {"on_each_member's_sign": {"agree": 5, "disagree": 0}, "on_each_pair's_order": {"agree": 7, "disagree": 0, "too_close_to_tell": 3}, "mean_difference": -0.068, "mean_absolute_difference_as_percent_of_the_mean_size": 16.5, "mean_absolute_difference_in_changes_between_members_as_percent_of_their_mean_size": 73.5}}}, {"quantity": "adsorption energy, in eV", "methods_and_checks": ["Plane-wave PAW in the DFT code. Sites and paths were searched on a learned potential that was corrected to each member's first method, and were converged in every semilocal one, while any hybrid's values are single points. An adsorption energy is from the clean slab and the free atom, and is negative where the atom binds. Against 26 measured adsorption energies of metal atoms, nearly all on metals, r²SCAN+rVV10's median error is 26% (0.53 eV; always guessing the measured median gives 15%), and it binds too strongly in 21. That misses our mark of 10%."], "members": [{"member": "Co", "note": "Its own record lists a doubt.", "r²SCAN+rVV10": -3.496, "PBEsol": -4.025, "RPBE": -2.792}, {"member": "Cu", "note": "Its own record lists a doubt.", "r²SCAN+rVV10": -3.168, "PBEsol": -3.077, "RPBE": -2.178}, {"member": "Mo", "note": "Its own record lists a doubt, and the adatom is only metastable on the surface.", "r²SCAN+rVV10": -4.135, "PBEsol": -5.078, "RPBE": -4.0}, {"member": "Ru", "note": "Its own record lists a doubt.", "r²SCAN+rVV10": -4.246, "PBEsol": -5.287, "RPBE": -3.686}, {"member": "W", "note": "Its own record lists a doubt.", "r²SCAN+rVV10": -6.611, "PBEsol": -7.142, "RPBE": -6.206}, {"member": "Pt", "note": "Its own record lists a doubt.", "r²SCAN+rVV10": -4.401, "PBEsol": -4.727, "RPBE": -3.394}], "agreement": {"margin": 0.02, "all methods": {"on_each_member's_sign": {"agree": 6, "disagree": 0}, "on_each_pair's_order": {"agree": 12, "disagree": 3}}, "PBEsol against r²SCAN+rVV10": {"on_each_member's_sign": {"agree": 6, "disagree": 0}, "on_each_pair's_order": {"agree": 13, "disagree": 2}, "mean_difference": -0.547, "mean_absolute_difference_as_percent_of_the_mean_size": 13.3, "mean_absolute_difference_in_changes_between_members_as_percent_of_their_mean_size": 37.5}, "RPBE against r²SCAN+rVV10": {"on_each_member's_sign": {"agree": 6, "disagree": 0}, "on_each_pair's_order": {"agree": 12, "disagree": 3}, "mean_difference": 0.633, "mean_absolute_difference_as_percent_of_the_mean_size": 14.6, "mean_absolute_difference_in_changes_between_members_as_percent_of_their_mean_size": 31.2}}}]}